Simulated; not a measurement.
{"formula": "Cd4TeS3", "space_group": "R3m", "property": "shifts of the vibrations at Γ with pressure", "method": {"name": "harmonic modes at Γ, from force constants by displacements in r²SCAN+rVV10, in cells with 1% less and more volume, with the shape and atoms relaxed", "program": "The DFT code, with our own scripts for the modes and their slopes", "known_error": "In our tests on 14 insulators without moments, half of 62 measured slopes, all under 10 cm⁻¹ per GPa, were met within 0.4, and nine in ten within 1.1."}, "notes": ["A Grüneisen parameter is −d ln ν/d ln V, and a slope is that times the frequency over the bulk modulus, both at zero pressure and 0 K.", "Under 50 cm⁻¹ neither a Grüneisen parameter nor a slope counts as a value, since a small error in the forces can change them much.", "In our tests, two codes' Grüneisen parameters differed by up to 0.15 for lines above 170 cm⁻¹, and mostly by up to 0.4 for those from 90 to 150, and none under 90 was compared. For a line near 90 cm⁻¹ that pressure softens fast, they were −5.9 and −4.4.", "Polar modes are taken at their transverse frequencies.", "The values leave out spin–orbit coupling.", "The remaining notes are on the crystal's structure and ground state.", "With spin–orbit coupling a gap in r²SCAN+rVV10 is usually too narrow, so it needn't be nearer the real one than the gap without."], "caution": "The crystal's structure or ground state is in some doubt; see the notes after the results.", "values": {"highest_mode_slope_cm-1_per_GPa": 6.4, "highest_mode_gruneisen_parameter": 1.22, "least_gruneisen_parameter_of_modes_from_50_cm-1": 0.7, "modes": [{"frequency_cm-1": 23, "symmetry": "E", "allowed_in": "Raman and infrared", "gruneisen_parameter": null, "slope_cm-1_per_GPa": null, "kinetic_energy_and_motion": "Cd 64%, Te 28%"}, {"frequency_cm-1": 32, "symmetry": "E", "allowed_in": "Raman and infrared", "gruneisen_parameter": null, "slope_cm-1_per_GPa": null, "kinetic_energy_and_motion": "Cd 79%, S 17%"}, {"frequency_cm-1": 38, "symmetry": "E", "allowed_in": "Raman and infrared", "gruneisen_parameter": null, "slope_cm-1_per_GPa": null, "kinetic_energy_and_motion": "Cd 83%, S 17%"}, {"frequency_cm-1": 86, "symmetry": "A1", "allowed_in": "Raman and infrared", "gruneisen_parameter": 0.8, "slope_cm-1_per_GPa": 1.3, "kinetic_energy_and_motion": "Cd 69%, Te 24%"}, {"frequency_cm-1": 96, "symmetry": "A1", "allowed_in": "Raman and infrared", "gruneisen_parameter": 1.1, "slope_cm-1_per_GPa": 1.8, "kinetic_energy_and_motion": "Cd 87%"}, {"frequency_cm-1": 130, "symmetry": "A1", "allowed_in": "Raman and infrared", "gruneisen_parameter": 0.7, "slope_cm-1_per_GPa": 1.7, "kinetic_energy_and_motion": "Cd 96%"}, {"frequency_cm-1": 155, "symmetry": "E", "allowed_in": "Raman and infrared", "gruneisen_parameter": 1.2, "slope_cm-1_per_GPa": 3.3, "kinetic_energy_and_motion": "Cd 51%, Te 49%"}, {"frequency_cm-1": 165, "symmetry": "A1", "allowed_in": "Raman and infrared", "gruneisen_parameter": 1.6, "slope_cm-1_per_GPa": 4.6, "kinetic_energy_and_motion": "Te 55%, Cd 42%"}, {"frequency_cm-1": 221, "symmetry": "E", "allowed_in": "Raman and infrared", "gruneisen_parameter": 2.12, "slope_cm-1_per_GPa": 8.4, "kinetic_energy_and_motion": "S 79%, Cd 21%; stretches Cd–S"}, {"frequency_cm-1": 230, "symmetry": "E", "allowed_in": "Raman and infrared", "gruneisen_parameter": 2.09, "slope_cm-1_per_GPa": 8.6, "kinetic_energy_and_motion": "S 82%, Cd 18%; stretches Cd–S"}, {"frequency_cm-1": 237, "symmetry": "E", "allowed_in": "Raman and infrared", "gruneisen_parameter": 2.05, "slope_cm-1_per_GPa": 8.7, "kinetic_energy_and_motion": "S 83%, Cd 17%; stretches Cd–S"}, {"frequency_cm-1": 245, "symmetry": "A1", "allowed_in": "Raman and infrared", "gruneisen_parameter": 1.39, "slope_cm-1_per_GPa": 6.1, "kinetic_energy_and_motion": "S 80%, Cd 18%; stretches Cd–S"}, {"frequency_cm-1": 292, "symmetry": "A1", "allowed_in": "Raman and infrared", "gruneisen_parameter": 1.14, "slope_cm-1_per_GPa": 5.9, "kinetic_energy_and_motion": "S 88%; stretches Cd–S"}, {"frequency_cm-1": 294, "symmetry": "A1", "allowed_in": "Raman and infrared", "gruneisen_parameter": 1.22, "slope_cm-1_per_GPa": 6.4, "kinetic_energy_and_motion": "S 90%; stretches Cd–S"}], "bulk_modulus_GPa": 56, "percent_change_of_axes_for_1_percent_of_volume": {"a": 0.34, "c": 0.32}}, "structure": {"cell": {"a": 4.249, "c": 41.767}, "sites": [["Cd", "3a", 0, 0, 0], ["Cd", "3a", 0, 0, 0.2364], ["Cd", "3a", 0, 0, 0.4906], ["Cd", "3a", 0, 0, 0.745], ["Te", "3a", 0, 0, 0.3038], ["S", "3a", 0, 0, 0.0603], ["S", "3a", 0, 0, 0.5514], ["S", "3a", 0, 0, 0.8058]], "relaxed_in": "r²SCAN+rVV10", "starting_structure": "a calculated one from the Alexandria database"}, "ground_state": {"method": "r²SCAN+rVV10", "program": "dft", "energy_above_hull_meV_per_atom": 39, "magnetic_order": "none"}, "notes_on_the_results": {"notes": ["A separate calculation of its harmonic spectrum, by frozen waves, found no imaginary mode at its own wavevectors.", "The remaining notes are on the crystal's structure and ground state.", "In r²SCAN+rVV10, a gap as narrow as this crystal's is often half the real one, or less."]}, "run_times": {"this_property": ["r²SCAN+rVV10 relaxation in a fixed cell, 5 runs (8 atoms, 196 k-points): from 8 s (2 steps) to 26 s (4 steps) on 16 vCPUs (AMD EPYC), summing to 63 s.", "r²SCAN+rVV10 finite-difference Γ-point phonons with their ground state, 4 runs (8 atoms): from 91 s (196 k-points) to 4.3 min (784 k-points) on 16 vCPUs (AMD EPYC), summing to 13 min.", "Together these used 3.8 vCPU-hours."]}}